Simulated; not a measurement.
{"series": "The residual resistivity of amorphous Mo–Si–O with Mo:Si about 4:1", "what_changes": "the share of O", "about": "These values are gathered from the members' own records, and the series may have further members that aren't given here. A pair of members is compared in the methods that have both. The methods disagree on it if two put it in opposite orders, each by more than any stated margin, and it's otherwise too close to tell if one is within that margin. Signs are counted likewise. A percentage is null where the mean size is within the margin. Agreement between methods doesn't show that they're right.", "quantities": [{"quantity": "the residual resistivity, in µΩ·cm", "methods_and_checks": ["The Kubo–Greenwood formula on plane-wave DFT in VASP, with our own extrapolation from an added scattering rate η to none, in three glasses of about 140 atoms that a learned potential quenched, with their atoms at rest after relaxations by a learned potential and then PBEsol. The cells' scatter leaves a value unsure by several per cent or more, in all the methods alike, so close members' order is unsure. We haven't tested the size of the glass's cell, or the speed of its quench. This method missed its lab check on glasses. r²SCAN (or PBEsol, for one with moments) was off by a factor of 1.5 on average, where our limit for passing is 1.35, against the measured resistivities of 14 amorphous alloys of transition metals with Si, Al or N. It was too low for 12 of them, and sevenfold too low for the richest in Si. It also put two of Ti with Si in the wrong order, among three pairs that differ only in composition. All were of two elements, only one had N, and none had Cu, Ru, Rh, Ir, B, C, O or two transition metals."], "members": [{"member": "10.0 at.% O", "r²SCAN": 155.0, "PBEsol": 147.0, "LDA": 146.0}, {"member": "25.0 at.% O", "r²SCAN": 243.0, "PBEsol": 225.0, "LDA": 223.0}, {"member": "40.0 at.% O", "note": "Above about 300 µΩ·cm, localisation and the functionals' too small gaps matter, so the true value may be far higher. Its elements have begun to part, on the scale of the whole cell, so the value may depend on the cell's size.", "r²SCAN": 449.0, "PBEsol": 405.0, "LDA": 401.0}], "agreement": {"margin": 10.0, "all methods": {"on_each_member's_sign": {"agree": 3, "disagree": 0}, "on_each_pair's_order": {"agree": 3, "disagree": 0}}, "PBEsol against r²SCAN": {"on_each_member's_sign": {"agree": 3, "disagree": 0}, "on_each_pair's_order": {"agree": 3, "disagree": 0}, "mean_difference": -23.3, "mean_absolute_difference_as_percent_of_the_mean_size": 8.3, "mean_absolute_difference_in_changes_between_members_as_percent_of_their_mean_size": 12.2}, "LDA against r²SCAN": {"on_each_member's_sign": {"agree": 3, "disagree": 0}, "on_each_pair's_order": {"agree": 3, "disagree": 0}, "mean_difference": -25.7, "mean_absolute_difference_as_percent_of_the_mean_size": 9.1, "mean_absolute_difference_in_changes_between_members_as_percent_of_their_mean_size": 13.3}}}]}